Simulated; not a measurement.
{"conductor": "TiSi2 (C54)", "space_group": "Fddd (70)", "shape": "a free-standing (010) film with both faces ending in Si that, as cut, lies 0.72 Å above the next layer, of Ti", "atoms_in_the_bare_cut's_repeat": "Ti3Si6", "cover_on_the_upper_face": "N", "nominal_thickness_nm_at_r²SCAN's_lattice": 0.62, "series": ["The (010) films of TiSi2 (C54) with both faces ending in Si that, as cut, lies 0.72 Å above the next layer, of Ti, with N on the upper face", "Covers on the 0.62 nm (010) film of TiSi2 (C54) with both faces ending in Si that, as cut, lies 0.72 Å above the next layer, of Ti"], "about": "The ballistic conductance counts the channels that are open along the current, with the atoms at rest. It's the most that this perfect periodic structure could pass, with ideal contacts, and isn't a resistivity: a real line conducts far less once it's longer than a mean free path, and roughness can scatter its surface's states most.", "method": "Plane-wave PAW DFT in VASP, in r²SCAN, PBEsol and RPBE, at 450 eV, with the datasets N, Si and Ti_pv, about 13 Å of vacuum and no dipole correction. The structure is r²SCAN's, and in PBEsol and RPBE it's scaled evenly to that method's own bulk volume, without being relaxed again. The self-consistent run, which gives the work function, has a Gaussian smearing of 0.06 eV, and k-points that span 60 Å or more. In its fixed potential we took the bands and their slopes at 240 k-points in r²SCAN. Our own script then continued each level linearly across its cell of that mesh, found the chemical potential at 300 K, and averaged the number of open channels over the electrons' energies. The bulk's values are calculated likewise, along the same direction. The nominal thickness is that of a layer that holds the conductor's atoms at the bulk's mean volume for an atom. The adsorption energy is over the bare film and half of a molecule of N2, at 0 K and with no zero-point energy, so a negative one binds. 1 fΩ m² is 10⁻¹⁵ Ω m², and one quantum is 77.5 µS.", "structure_found_by": "It's a flat cut through the crystal. It keeps r²SCAN's bulk lattice along its plane, in the shortest repeat. PBEsol relaxed all its atoms, both as cut and from a shaken start with no symmetry. The shaken one ended 0.072 eV lower, and r²SCAN then relaxed that. Longer repeats and other packings weren't searched, so it needn't be the lowest form, and a real film might reconstruct or break up. One N atom in each repeat was then set on the upper face at 6 places in turn, and the whole film was shaken and relaxed in PBEsol. Those ended up to 0.12 eV apart, and r²SCAN relaxed the lowest, in any symmetry that it nearly had and that cost it no energy. It did the same for the next that was over 0.02 eV higher, and this is the lower of the two. Other coverages, other orders and starts beneath the face weren't tried. The cover has one atom in each repeat of the bare film, or 4.9 per nm². It's perfectly ordered, so it changes the bands but scatters nothing. Its atoms lie 4.8 Å apart, in rows that are 4.3 Å apart and run at 0° to [100] and 61° to [10-1]. r²SCAN's relaxation has 0.1 eV of smearing, and k-points that span 40 Å or more. With those it also tried a start with parallel moments and one with mixed signs. No moment of 0.1 μB stayed that lowers the cell by 3 meV, so the final runs start with no spin.", "tests": "Our sums gave free electrons' exact conductance within 1% in one, two and three dimensions, but they can miscount at a node or a small gap, usually upwards, unless the mesh there is very fine. Several metals' bulk conductances are within about 1% of those that a second code, our DFT code, gave by another method, and CoSi's and CuAl2's within 3%. A finer mesh moved most tested bulks' by at most about 1%. In seven films, of Cu, Ru, Mo, NiAl, MoP, CoSi and NbAs, a cutoff of 600 eV, 5 Å more vacuum, denser k-points or a finer mesh for the bands moved r²SCAN's conductance by at most 1.1%, its excess energy by 0.4% and its work function by 0.03 eV (0.7%). ", "lab_check": "The conductance hasn't been checked against measurements. The work functions missed our check, on 24 clean faces of ten elements, in films of 1.5 nm or more, against Derry, Kern and Worth's recommended values (as arXiv:1902.07811 quotes them). On average r²SCAN's were 0.28 eV (5.9%) off, PBEsol's 0.20 eV (4.2%) and RPBE's 0.41 eV (8.7%), mostly too low, where our mark was 5%. Their changes between faces were 38 to 43% off, against a mark of 35%, though about 89% had the right sign.", "doubts": ["Some of these results are doubtful; see the notes after them."], "results": {"r²SCAN": {"ballistic_conductance_along": {"[100]": {"in_quanta_of_2e2_over_h_per_nm_of_width": 2.33, "per_area_of_the_cross_section_per_fOhm_m2": 0.292, "the_bulk's_per_fOhm_m2": 0.669, "over_the_bulk's": 0.436, "over_the_bare_film's": 0.579, "quanta_with_the_chemical_potential_shifted_by_eV": {"-0.2": 2.41, "-0.1": 2.03, "+0.1": 2.6, "+0.2": 2.81}, "conductivity_over_the_bulk's_if_all_states_had_one_lifetime": 0.211}, "[10-1]": {"in_quanta_of_2e2_over_h_per_nm_of_width": 2.66, "per_area_of_the_cross_section_per_fOhm_m2": 0.334, "the_bulk's_per_fOhm_m2": 0.583, "over_the_bulk's": 0.573, "over_the_bare_film's": 0.718, "quanta_with_the_chemical_potential_shifted_by_eV": {"-0.2": 2.21, "-0.1": 1.9, "+0.1": 3.19, "+0.2": 3.07}, "conductivity_over_the_bulk's_if_all_states_had_one_lifetime": 0.224}}, "density_of_states_at_the_chemical_potential_per_eV_and_atom_of_the_conductor": 0.486, "the_bulk's_density_of_states": 0.356, "mean_of_the_two_faces'_work_functions_eV": 5.11, "adsorption_energy_eV_per_atom": -0.52}, "PBEsol": {"lengths_scaled_by": 0.9958, "ballistic_conductance_along": {"[100]": {"in_quanta_of_2e2_over_h_per_nm_of_width": 2.6, "per_area_of_the_cross_section_per_fOhm_m2": 0.328, "the_bulk's_per_fOhm_m2": 0.672, "over_the_bulk's": 0.488, "over_the_bare_film's": 0.652, "quanta_with_the_chemical_potential_shifted_by_eV": {"-0.2": 2.52, "-0.1": 2.17, "+0.1": 2.77, "+0.2": 2.67}, "conductivity_over_the_bulk's_if_all_states_had_one_lifetime": 0.215}, "[10-1]": {"in_quanta_of_2e2_over_h_per_nm_of_width": 2.83, "per_area_of_the_cross_section_per_fOhm_m2": 0.356, "the_bulk's_per_fOhm_m2": 0.586, "over_the_bulk's": 0.608, "over_the_bare_film's": 0.778, "quanta_with_the_chemical_potential_shifted_by_eV": {"-0.2": 2.26, "-0.1": 2.0, "+0.1": 3.19, "+0.2": 2.83}, "conductivity_over_the_bulk's_if_all_states_had_one_lifetime": 0.224}}, "density_of_states_at_the_chemical_potential_per_eV_and_atom_of_the_conductor": 0.589, "the_bulk's_density_of_states": 0.38, "mean_of_the_two_faces'_work_functions_eV": 5.07, "adsorption_energy_eV_per_atom": -0.48}, "RPBE": {"lengths_scaled_by": 1.0101, "ballistic_conductance_along": {"[100]": {"in_quanta_of_2e2_over_h_per_nm_of_width": 2.38, "per_area_of_the_cross_section_per_fOhm_m2": 0.296, "the_bulk's_per_fOhm_m2": 0.661, "over_the_bulk's": 0.448, "over_the_bare_film's": 0.599, "quanta_with_the_chemical_potential_shifted_by_eV": {"-0.2": 2.67, "-0.1": 2.14, "+0.1": 2.62, "+0.2": 2.65}, "conductivity_over_the_bulk's_if_all_states_had_one_lifetime": 0.21}, "[10-1]": {"in_quanta_of_2e2_over_h_per_nm_of_width": 2.69, "per_area_of_the_cross_section_per_fOhm_m2": 0.334, "the_bulk's_per_fOhm_m2": 0.576, "over_the_bulk's": 0.58, "over_the_bare_film's": 0.738, "quanta_with_the_chemical_potential_shifted_by_eV": {"-0.2": 2.36, "-0.1": 2.0, "+0.1": 3.17, "+0.2": 2.87}, "conductivity_over_the_bulk's_if_all_states_had_one_lifetime": 0.225}}, "density_of_states_at_the_chemical_potential_per_eV_and_atom_of_the_conductor": 0.55, "the_bulk's_density_of_states": 0.397, "mean_of_the_two_faces'_work_functions_eV": 4.92, "adsorption_energy_eV_per_atom": -0.21}}, "agreement_on_the_conductance_per_area": {"[100]": {"range_across_methods_as_percent_of_their_mean": 12, "it_is": "below the bulk's in every method"}, "[10-1]": {"range_across_methods_as_percent_of_their_mean": 7, "it_is": "below the bulk's in every method"}}, "inside_the_film": {"about": "In r²SCAN. The shares of the conductance along [100] weigh each state by its projections on the atoms' spheres, which favour d orbitals.", "layers": 9, "spacings_of_the_top_layers_in_the_bulk_and_here_A": [[0.72, 0.796], [0.72, 0.846], [0.618, 0.513]], "the_cover": {"atoms_per_nm2": 4.9, "height_over_the_conductor's_highest_atom_A": 0.62, "bonds_within_1.25_times_its_shortest_A": {"Si": [1.65], "Ti": [1.82]}, "percent_of_the_conductance": 3.3}, "percent_of_the_conductance_by_layer_from_the_top": [["Si", 2.2], ["Ti", 12.0], ["Si", 2.6], ["Si", 2.8], ["Ti", 26.2], ["Si", 3.6], ["Si", 3.6], ["Ti", 37.7], ["Si", 5.9]]}, "structure_in_r²SCAN": {"repeat_A": [[4.7813, 0.0, 0.0], [2.3906, 4.2622, 0.0]], "currents'_directions": {"[100]": [1.0, 0.0, 0.0], "[10-1]": [0.489, 0.872, 0.0]}, "atoms_A": [["Si", -0.856, 2.375, 7.656], ["Ti", 2.306, 4.242, 8.296], ["Si", 1.186, 2.056, 9.024], ["Si", -0.102, 4.171, 9.328], ["Ti", -1.266, 2.053, 10.263], ["Si", 2.315, 4.186, 11.027], ["Si", 1.174, 2.018, 11.54], ["Ti", -0.175, 4.064, 12.387], ["Si", -1.583, 1.866, 13.182], ["N", 3.798, 3.266, 13.806]]}, "notes_on_the_results": {"doubts": ["An atom moved by 0.7 Å from the bare film, so this has partly rebuilt itself, and may no longer have the named faces or the crystal's packing."]}, "run_times": ["r²SCAN relaxation of a bulk crystal, in VASP, 2 runs (6 atoms): 101 to 345 s each on 16 vCPUs (AMD EPYC).", "r²SCAN bands of a bulk crystal, in VASP (6 atoms): 865 s on 32 vCPUs (AMD EPYC).", "PBEsol relaxation of a bulk crystal, in VASP, 2 runs (6 atoms): 52 to 232 s each on 16 vCPUs (AMD EPYC).", "PBEsol bands of a bulk crystal, in VASP (6 atoms): 338 s on 32 vCPUs (Intel Xeon).", "RPBE relaxation of a bulk crystal, in VASP, 2 runs (6 atoms): 48 to 154 s each on 16 vCPUs (AMD EPYC).", "RPBE bands of a bulk crystal, in VASP (6 atoms): 447 s on 32 vCPUs (AMD EPYC).", "PBEsol relaxation of a film, in VASP, 10 runs (9 to 10 atoms): 82 to 1,854 s each on 16 vCPUs (AMD EPYC, Intel Xeon).", "r²SCAN relaxation of a film, in VASP, 3 runs (9 to 10 atoms): 1,141 to 3,288 s each on 16 vCPUs (AMD EPYC, Intel Xeon).", "r²SCAN single point of a film, in VASP, 7 runs (9 to 10 atoms): 353 to 1,696 s each on 16 vCPUs (AMD EPYC, Intel Xeon).", "r²SCAN bands of a film, in VASP, 2 runs (9 to 10 atoms): 1,509 to 2,194 s each on 16 vCPUs (AMD EPYC).", "r²SCAN single point of a bulk crystal, in VASP (6 atoms): 340 s on 16 vCPUs (Intel Xeon).", "PBEsol bands of a film, in VASP, 2 runs (9 to 10 atoms): 752 to 829 s each on 16 vCPUs (AMD EPYC, Intel Xeon).", "PBEsol single point of a bulk crystal, in VASP (6 atoms): 124 s on 16 vCPUs (AMD EPYC).", "RPBE bands of a film, in VASP, 2 runs (9 to 10 atoms): 755 to 848 s each on 16 vCPUs (AMD EPYC, Intel Xeon).", "RPBE single point of a bulk crystal, in VASP (6 atoms): 113 s on 16 vCPUs (AMD EPYC).", "PBEsol relaxation of a film, in VASP, which ended unfinished, 3 runs (10 atoms): 1,066 to 2,532 s each on 16 vCPUs (AMD EPYC, Intel Xeon).", "r²SCAN relaxation of a molecule, in VASP, 2 runs (2 atoms): 21 to 35 s each on 16 vCPUs (AMD EPYC).", "r²SCAN single point of a molecule, in VASP (2 atoms): 20 s on 16 vCPUs (AMD EPYC).", "PBEsol single point of a film, in VASP (9 atoms): 241 s on 16 vCPUs (Intel Xeon).", "PBEsol relaxation of a molecule, in VASP, 2 runs (2 atoms): 8 to 25 s each on 16 vCPUs (AMD EPYC, Intel Xeon).", "PBEsol single point of a molecule, in VASP (2 atoms): 11 s on 16 vCPUs (AMD EPYC).", "RPBE single point of a film, in VASP (9 atoms): 279 s on 16 vCPUs (AMD EPYC).", "RPBE relaxation of a molecule, in VASP, 2 runs (2 atoms): 7 to 18 s each on 16 vCPUs (AMD EPYC, Intel Xeon).", "RPBE single point of a molecule, in VASP (2 atoms): 19 s on 16 vCPUs (AMD EPYC)."]}